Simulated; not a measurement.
{"formula": "Li5V7O12", "space_group": "P1", "property": "Bader charges", "method": {"name": "r²SCAN+U (U = 1 eV on V), with Bader's analysis of the density", "program": "our DFT code", "known_error": "In our tests on over 100 crystals, our DFT code's and VASP's mean charges of an element differed by 0.01 e in the median, and by about 0.3 e at most, in perchlorates, where our DFT code's match a calculation with all the electrons."}, "notes": ["Sites are numbered by element in the order of the structure's list, and are given only where an element's atoms differ by 0.05 e or more.", "A Bader charge is not an oxidation state: in a salt it's usually smaller, and in an alloy it also counts how the atoms share the space.", "Our own script averages the atoms' charges, and gives any maximum of the density on a bond between two like atoms of a non-metal or metalloid to those atoms.", "The remaining notes are on the crystal's structure and ground state.", "In our tests on oxides, the gap in r²SCAN with a U missed measured ones by 0.5 eV on average, and was about as often too wide as too narrow.", "r²SCAN+U can choose the wrong magnetic order, or give one to a crystal that really has none.", "With a U, an order of the d orbitals can distort a crystal far more than it really does."], "structure": {"cell": {"a": 5.052, "b": 5.077, "c": 9.792, "alpha": 85.57, "beta": 79.57, "gamma": 60.18}, "sites": [["Li", "1a", 0, 0, 0], ["Li", "1a", 0.0837, 0.322, 0.7556], ["Li", "1a", 0.33, 0.328, 0.0002], ["Li", "1a", 0.5075, 0.9766, 0.5125], ["Li", "1a", 0.8447, 0.3101, 0.5145], ["V", "1a", 0.174, 0.6373, 0.5082], ["V", "1a", 0.2465, 0.0016, 0.2545], ["V", "1a", 0.4226, 0.6534, 0.7566], ["V", "1a", 0.5881, 0.308, 0.261], ["V", "1a", 0.675, 0.6548, 0.0033], ["V", "1a", 0.7447, 0.9953, 0.7563], ["V", "1a", 0.927, 0.6409, 0.2572], ["O", "1a", 0.0217, 0.6753, 0.8784], ["O", "1a", 0.1288, 0.9594, 0.6375], ["O", "1a", 0.2014, 0.3194, 0.3878], ["O", "1a", 0.3144, 0.6503, 0.1331], ["O", "1a", 0.3902, 0.977, 0.8759], ["O", "1a", 0.4696, 0.321, 0.6397], ["O", "1a", 0.5262, 0.6612, 0.3798], ["O", "1a", 0.6443, 0.9688, 0.1307], ["O", "1a", 0.6963, 0.345, 0.8799], ["O", "1a", 0.801, 0.6569, 0.6328], ["O", "1a", 0.8869, 0.9699, 0.382], ["O", "1a", 0.958, 0.3224, 0.1287]], "relaxed_in": "r²SCAN+U (U = 1 eV on V)", "starting_structure": "a calculated one from the Materials Project"}, "values": {"mean_charges_e": {"Li": 0.9, "V": 1.79, "O": -1.42}, "charges_of_unlike_sites_e": {"V1": 1.85, "V2": 1.68, "V3": 1.89, "V4": 1.6, "V5": 1.9, "V6": 1.9, "V7": 1.69}, "mean_basin_volumes_Å3": {"Li": 2.8, "V": 8.1, "O": 12.0}}, "ground_state": {"method": "r²SCAN+U", "program": "our DFT code", "energy_above_hull_meV_per_atom": 5, "magnetic_order": "antiferromagnetic"}, "notes_on_the_results": {"notes": ["The remaining notes are on the crystal's structure and ground state.", "The crystal's relaxation began in space group C2 with 24 atoms in the primitive cell, and didn't keep that symmetry."]}, "run_times": {"this_property": ["Our DFT code, r²SCAN+U single point with Bader charges (48 atoms, 96 k-points, spin-polarised): 3.0 min on 16 vCPUs (AMD EPYC)."]}}